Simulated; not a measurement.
{"formula": "La2InAl3", "space_group": "Fmmm", "property": "relaxed structure and formation energy", "method": {"name": "r²SCAN", "program": "dft", "known_error": "On alloys and other crystals with few anions or none in our tests, it missed measured formation enthalpies by 0.05 eV per atom and volumes by 1.5% on average. Its competing phases and elements may have used any of our builds. Put on one zero, their energies agreed within 0.13 meV per atom in nine of ten, but about one magnetic run in fifty ended in another state."}, "notes": ["The hull is built from a list of measured and predicted phases of these elements, in the same method. Most of those were relaxed by a learned potential and then loosely by DFT, which in a few left the potential's cell as it was.", "The states at the Fermi level are averaged over about 0.1 eV.", "A label such as La1 counts that element's sites, in the structure's order.", "The formation energy is relative to double hcp La, tetragonal In and fcc Al.", "Our list of phases has no other structure of this formula, so none was compared."], "caution": "Some of these results are doubtful; see the notes after them.", "structure": {"cell": {"a": 9.011, "b": 9.055, "c": 15.683}, "sites": [["La", "8f", 0.25, 0.25, 0.25], ["La", "8g", 0.2503, 0, 0], ["In", "8i", 0, 0, 0.1667], ["Al", "8i", 0, 0, 0.3369], ["Al", "16m", 0, 0.2448, 0.4184]], "relaxed_in": "r²SCAN", "before_relaxation": {"source": "a calculated one from the Alexandria database", "space_group": "Fmmm", "cell": {"a": 7.828, "b": 9.454, "c": 16.388}, "sites": [["La", "8f", 0.25, 0.25, 0.25], ["La", "8g", 0.2496, 0, 0], ["In", "8i", 0, 0, 0.1667], ["Al", "8i", 0, 0, 0.337], ["Al", "16m", 0, 0.2443, 0.4183]]}}, "values": {"formation_energy_eV_per_atom": -0.552, "energy_above_hull_meV_per_atom": 22, "cohesive_energy_eV_per_atom": 4.06, "band_gap_eV": 0.0, "states_at_fermi_level_per_eV_per_atom": 0.5, "unenhanced_sommerfeld_coefficient_mJ_per_K2_per_mol_of_atoms": 1.18, "density_g_per_cm3": 4.92, "volume_Å3_per_atom": 26.66, "magnetic_order": "none", "dimensions_of_bonding": 3, "is_polar": false, "nearest_neighbours_Å": {"Al–Al": 2.56, "In–Al": 2.67, "La–Al": 3.41, "La–In": 3.45}, "neighbours": {"La1": "4 In at 3.45 Å and 8 Al at 3.47 Å", "La2": "10 Al (6 at 3.41 and 4 at 3.47 Å) and 2 In at 3.45 Å", "In": "3 Al at 2.67 Å and 6 La at 3.45 Å", "Al1": "2 Al at 2.56 Å, 1 In at 2.67 Å and 6 La (2 at 3.41 and 4 at 3.47 Å)", "Al2": "2 Al at 2.56 Å, 1 In at 2.67 Å and 6 La (2 at 3.41 and 4 at 3.47 Å)"}, "lowest_mixture_of_other_formulas": [{"formula": "LaAl2", "space_group": "Fd-3m", "share_of_atoms": 0.75, "formation_energy_eV_per_atom": -0.541, "structure_is_from": "the Materials Project"}, {"formula": "LaIn2", "space_group": "Imma", "share_of_atoms": 0.25, "formation_energy_eV_per_atom": -0.67, "structure_is_from": "the Materials Project"}], "energy_above_that_mixture_meV_per_atom": 22}, "notes_on_the_results": {"notes": ["DFT reaches this structure both by itself and after a learned potential has taken the relaxation's first steps. No distortion of lower symmetry was looked for, except any that an order of spins or orbitals brings, so the crystal may be unstable against one.", "The crystal's relaxation moved far from the starting structure.", "No lower state came from starting with parallel or opposed spins."]}, "run_times": {"relaxation_and_ground_state": ["The learned potential PET-MAD, first guess at the structure, which DFT may not use (12 atoms): 9 s on 4 vCPUs (Intel Xeon).", "r²SCAN single point, 3 runs (12 atoms): from 13 s (128 k-points, light settings) to 23 s (32 k-points, spin-polarised) on 4 vCPUs (AMD EPYC), summing to 55 s.", "r²SCAN single point, 9 runs: from 9 s to 19 s (both of those: 12 atoms, 128 k-points, spin-polarised, light settings) on 16 vCPUs (AMD EPYC), summing to 1.9 min.", "r²SCAN relaxation, 2 runs (12 atoms): 12 s (63 k-points, 9 steps) and 13 s (128 k-points, 6 steps) on 16 vCPUs (AMD EPYC).", "r²SCAN relaxation (12 atoms, 45 k-points, 3 steps): 14 s on 4 vCPUs (AMD EPYC).", "r²SCAN single point with band energies (12 atoms, 147 k-points, bands at 137 k-points): 13 s on 16 vCPUs (AMD EPYC).", "Together these used 46 vCPU-minutes."]}}